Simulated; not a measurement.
{"formula": "MnAl2", "space_group": "Pnma", "property": "relaxed structure and formation energy", "method": {"name": "r²SCAN", "program": "dft", "known_error": "On magnetic metals in our tests, it missed measured formation enthalpies by 0.08 eV per atom and volumes by 2% on average. Its competing phases and elements may have used any of our builds. Put on one zero, their energies agreed within 0.13 meV per atom in nine of ten, but about one magnetic run in fifty ended in another state."}, "notes": ["A learned potential took the relaxation's first steps, and DFT finished it. No distortion of lower symmetry was looked for, except any that an order of spins or orbitals brings, so the crystal may be unstable against one.", "The hull is built from a list of measured and predicted phases of these elements, in the same method. Most of those were relaxed by a learned potential and then loosely by DFT, which in a few left the potential's cell as it was.", "In our tests the cohesive energies of 22 transition metals missed by 0.4 eV per atom on average, and a compound carries its elements' errors in proportion.", "The states at the Fermi level are averaged over about 0.1 eV.", "A label such as Al1 counts that element's sites, in the structure's order.", "The formation energy is relative to antiferromagnetic δ-Mn (lower in r²SCAN than its usual form) and fcc Al.", "A non-collinear magnetic order, of which none was calculated, may be lower.", "r²SCAN can give a metal moments that are too large, or that the real one lacks, and can choose the wrong order."], "caution": "Some of these results are doubtful; see the notes after them.", "values": {"formation_energy_eV_per_atom": -0.254, "energy_above_hull_meV_per_atom": 9, "cohesive_energy_eV_per_atom": 3.73, "band_gap_eV": 0.0, "states_at_fermi_level_per_eV_per_atom": 0.37, "unenhanced_sommerfeld_coefficient_mJ_per_K2_per_mol_of_atoms": 0.88, "density_g_per_cm3": 4.25, "volume_Å3_per_atom": 14.17, "magnetic_order": "antiferromagnetic", "kind_of_order_is_decided_in_this_method": true, "net_moment_μB_per_formula_unit": 0.0, "dimensions_of_bonding": 3, "is_polar": false, "nearest_neighbours_Å": {"Mn–Al": 2.6}, "neighbours": {"Mn": "10 Al at 2.60 to 2.76 Å and 2 Mn at 3.00 Å [cuboctahedron]", "Al1": "5 Mn (2 at 2.60, 2 at 2.70 and 1 at 2.76 Å) and 7 Al at 2.69 to 2.86 Å [cuboctahedron]", "Al2": "5 Mn (2 at 2.66, 2 at 2.68 and 1 at 2.71 Å) and 7 Al at 2.69 to 2.86 Å [cuboctahedron]"}, "lowest_mixture_of_other_formulas": [{"formula": "Mn3Al5", "space_group": "I4/mmm", "share_of_atoms": 0.711, "formation_energy_eV_per_atom": -0.283, "structure_is_from": "Alexandria"}, {"formula": "Mn3Al10", "space_group": "P6_3/mmc", "share_of_atoms": 0.289, "formation_energy_eV_per_atom": -0.214, "structure_is_from": "the Materials Project"}], "energy_above_that_mixture_meV_per_atom": 9}, "structure": {"cell": {"a": 5.36, "b": 3.859, "c": 8.222}, "sites": [["Mn", "4c", 0.1446, 0.25, 0.1027], ["Al", "4c", 0.1115, 0.25, 0.7678], ["Al", "4c", 0.1415, 0.25, 0.4285]], "relaxed_in": "r²SCAN", "before_relaxation": {"source": "a calculated one from the Alexandria database", "space_group": "Pnma", "cell": {"a": 4.988, "b": 4.048, "c": 7.939}, "sites": [["Mn", "4c", 0.1538, 0.25, 0.1305], ["Al", "4c", 0.1131, 0.25, 0.8031], ["Al", "4c", 0.1531, 0.25, 0.4543]]}}, "notes_on_the_results": {"notes": ["Another structure of this formula, one from Alexandria in space group I4/mmm, lies 39 meV per atom above the crystal.", "Against the structure on which the magnetic orders were first compared, the lowest one's relaxation strains the crystal by up to 2.3% and shifts atoms by up to 0.12 Å."]}, "run_times": {"relaxation_and_ground_state": ["The learned potential PET-OMat, first guess at the structure, which DFT may not use (12 atoms): 8 s on 4 vCPUs (AMD EPYC).", "r²SCAN single point, 2 runs (12 atoms): 12 s (288 k-points, light settings) and 15 s (72 k-points, spin-polarised) on 4 vCPUs (Intel Xeon).", "r²SCAN single point, 23 runs (spin-polarised): from 4 s (12 atoms, 288 k-points, light settings) to 35 s (24 atoms, 270 k-points) on 16 vCPUs, summing to 4.8 min.", "r²SCAN relaxation, 6 runs (spin-polarised): from 8 s (12 atoms, 210 k-points, 4 steps) to 43 s (12 atoms, 210 k-points, 8 steps) on 16 vCPUs, summing to 2.1 min.", "r²SCAN single point with band energies (12 atoms, 540 k-points, bands at 240 k-points, spin-polarised): 24 s on 16 vCPUs (AMD EPYC).", "Together these used 2.0 vCPU-hours."]}}